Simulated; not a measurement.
{"formula": "NiO", "space_group": "Fm-3m", "property": "the electronic and static permittivities, Born charges and optical vibrations at Γ", "method": {"name": "the dielectric response, starting from the crystal as relaxed in r²SCAN+U (U = 2.4 eV on Ni)", "program": "our DFT code", "run_in": "PBEsol+U", "as_run": ["Perturbation theory here doesn't take r²SCAN+U with spin, so the crystal was relaxed again in PBEsol+U, with a U of 6.2 eV on Ni. Its cell is then 0.2% smaller, and its gap on the k-mesh is 3.10 eV."], "by_quantity": ["birefringence: PBEsol+U, of the electrons alone, at long wavelengths, on the crystal relaxed again in that, with a U of 6.2 eV on Ni; in size", "electronic permittivity, static permittivity: PBEsol+U, on the crystal relaxed again in that, with a U of 6.2 eV on Ni", "refractive index: PBEsol+U, of the electrons alone, at long wavelengths, on the crystal relaxed again in that, with a U of 6.2 eV on Ni"], "in_general": "Perturbation theory gives the electronic permittivity and Born charges, without dispersion corrections. Where it can't take the ground state's functional, the crystal is relaxed in another. Harmonic vibrations give the ions' part. Against measurements, r²SCAN's electronic permittivity was typically 5% off (HSE06's 2%), at worst 31% high or 66% low, and the top frequency 3%. Across 120 crystals, r²SCAN's static permittivity was typically 4% off below 20, and 21% above. Our DFT code gives the electrons' response and force constants. A repeat uses VASP. Our own scripts take slopes where VASP gives only forces or Berry phases, impose symmetry and sum rules, find the modes, and apply Gonze and Lee's formulas.", "caveats": ["In our tests on other crystals, without a U, PBEsol's electronic permittivity was typically 10% above measurement, and more at narrow gaps."]}, "notes": ["Our DFT code calculated the response to a field and the vibrations at Γ by perturbation theory in PBEsol+U, for the relaxed crystal, in its magnetic order and averaged over that order's domains."], "values": {"electronic_permittivity": 5.8, "static_permittivity": 12.7, "refractive_index": 2.407, "birefringence": 0, "lowest_optical_vibration_at_Γ_in_cm⁻¹": 384, "highest_vibration_at_Γ_without_the_longitudinal_shift_in_cm⁻¹": 384, "highest_vibration_at_Γ_with_the_longitudinal_shift_in_cm⁻¹": 569}, "structure": {"cell": {"a": 4.183}, "sites": [["Ni", "4a", 0, 0, 0], ["O", "4b", 0.5, 0.5, 0.5]], "relaxed_in": "r²SCAN+U (U = 2.4 eV on Ni)", "starting_structure": "a measured one from the Crystallography Open Database"}, "notes_on_the_results": {"notes": ["Perturbation theory here doesn't take r²SCAN+U with spin, so the crystal was relaxed again in PBEsol+U, with a U of 6.2 eV on Ni. Its cell is then 0.2% smaller, and its gap on the k-mesh is 3.10 eV. In our tests on other crystals, without a U, PBEsol's electronic permittivity was typically 10% above measurement, and more at narrow gaps.", "Electronic permittivity ε∞, with the ions held: 5.80. Well below the gap and above the vibrations, the mean gives a refractive index of 2.407.", "Born charges in e, as means over directions: Ni +2.19, O −2.19.", "Static permittivity, with the ions free and the cell held: 12.7. The ions' part comes from the vibration at 384 cm⁻¹, whose kinetic energy is 79% O and 21% Ni.", "Optical vibrations at Γ, without the longitudinal shift, in cm⁻¹: 384* (×3). Those marked * are infrared-active. With the field that a long polar wave brings, the highest frequency in any direction is 569 cm⁻¹."]}, "run_times": {"this_calculation": ["Our DFT code, PBEsol+U single point, 2 runs (4 atoms, spin-polarised): 8 s (1,323 k-points) and 10 s (256 k-points) on 4 vCPUs (Intel Xeon).", "Our DFT code, PBEsol+U relaxation (4 atoms, 256 k-points, spin-polarised, 4 steps): 18 s on 4 vCPUs (Intel Xeon).", "Our DFT code, PBEsol+U single point with band energies, 2 runs (4 atoms, 1,323 k-points, spin-polarised): 10 s (bands at 24 k-points) and 13 s (bands at 155 k-points) on 4 vCPUs (Intel Xeon).", "Our DFT code, PBEsol+U DFPT Γ-point phonons, permittivity and Born charges with their ground state (4 atoms, 256 k-points, 256-point k-mesh for the field's response in a reduced basis, spin-polarised): 2.2 min on 4 vCPUs (Intel Xeon).", "Together these used 13 vCPU-minutes."]}}